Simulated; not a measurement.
{"series": "The ions of WH₃₋ₙClₙ, in the gas", "what_changes": "the number of H ligands that Cl replaces, n", "about": "These values are gathered from the members' own records, and the series may have further members that aren't given here. A pair of members is compared in the methods that have both. The methods disagree on it if two put it in opposite orders, each by more than any stated margin, and it's otherwise too close to tell if one is within that margin. Signs are counted likewise. A percentage is null where the mean size is within the margin. Agreement between methods doesn't show that they're right.", "quantities": [{"quantity": "the vertical ionisation energy, in eV", "methods_and_checks": ["Single points in PySCF, in a triple-zeta basis with diffuse functions (quadruple zeta for CCSD(T)), on ωB97X-D3(BJ) structures, with a shared spin–orbit shift and, unless the value is vertical, zero-point energy. A member may never have been made. The check that follows covers only the members that are marked as within it. On 24 measured vertical ionisation energies of transition metals' compounds (d⁰ and d¹⁰ halides and oxides, metallocenes and two carbonyls), ωB97M-V is off by a mean of 0.22 eV (2.3%), which passes the limit of 5% that was set beforehand, as do its trends."], "members": [{"member": "WH3", "ωB97M-V": 8.61, "PBE0-D3(BJ)": 8.68, "r²SCAN-D4": 8.73, "B2GP-PLYP-D3(BJ)": 8.58, "CCSD(T)": 8.67}, {"member": "WH2Cl", "ωB97M-V": 8.6, "PBE0-D3(BJ)": 8.61, "r²SCAN-D4": 8.57, "B2GP-PLYP-D3(BJ)": 8.53, "CCSD(T)": 8.56}, {"member": "WHCl2", "ωB97M-V": 8.46, "PBE0-D3(BJ)": 8.42, "r²SCAN-D4": 8.26, "B2GP-PLYP-D3(BJ)": 8.3, "CCSD(T)": 8.36}, {"member": "WCl3", "ωB97M-V": 8.54, "PBE0-D3(BJ)": 8.47, "r²SCAN-D4": 8.28, "B2GP-PLYP-D3(BJ)": 8.34, "CCSD(T)": 8.43}], "agreement": {"margin": 0.05, "all methods": {"on_each_member's_sign": {"agree": 4, "disagree": 0}, "on_each_pair's_order": {"agree": 4, "disagree": 0, "too_close_to_tell": 2}}, "PBE0-D3(BJ) against ωB97M-V": {"on_each_member's_sign": {"agree": 4, "disagree": 0}, "on_each_pair's_order": {"agree": 4, "disagree": 0, "too_close_to_tell": 2}, "mean_difference": -0.0075, "mean_absolute_difference_as_percent_of_the_mean_size": 0.6, "mean_absolute_difference_in_changes_between_members_as_percent_of_their_mean_size": 92.2}, "r²SCAN-D4 against ωB97M-V": {"on_each_member's_sign": {"agree": 4, "disagree": 0}, "on_each_pair's_order": {"agree": 4, "disagree": 0, "too_close_to_tell": 2}, "mean_difference": -0.0925, "mean_absolute_difference_as_percent_of_the_mean_size": 1.8, "mean_absolute_difference_in_changes_between_members_as_percent_of_their_mean_size": 256.9}, "B2GP-PLYP-D3(BJ) against ωB97M-V": {"on_each_member's_sign": {"agree": 4, "disagree": 0}, "on_each_pair's_order": {"agree": 4, "disagree": 0, "too_close_to_tell": 2}, "mean_difference": -0.115, "mean_absolute_difference_as_percent_of_the_mean_size": 1.3, "mean_absolute_difference_in_changes_between_members_as_percent_of_their_mean_size": 117.6}, "CCSD(T) against ωB97M-V": {"on_each_member's_sign": {"agree": 4, "disagree": 0}, "on_each_pair's_order": {"agree": 5, "disagree": 0, "too_close_to_tell": 1}, "mean_difference": -0.0475, "mean_absolute_difference_as_percent_of_the_mean_size": 0.9, "mean_absolute_difference_in_changes_between_members_as_percent_of_their_mean_size": 111.8}}}, {"quantity": "the adiabatic ionisation energy, in eV", "methods_and_checks": ["Single points in PySCF, in a triple-zeta basis with diffuse functions (quadruple zeta for CCSD(T)), on ωB97X-D3(BJ) structures, with a shared spin–orbit shift and, unless the value is vertical, zero-point energy. A member may never have been made. Each ion has the lowest form that any start reached. Other isomers weren't searched for, and may lie lower. The check that follows covers only the members that are marked as within it. On 23 measured adiabatic ionisation energies of transition metals' compounds (small oxides, carbonyls, Cp compounds and three monofluorides), ωB97M-V is off by a mean of 0.22 eV (2.9%), which passes the limit of 5% that was set beforehand, as do its trends."], "members": [{"member": "WH3", "note": "WH3⁺ has 1 new H–H contact at a bonding distance (0.81 Å). So this value isn't comparable with an intact ion's. The triplet of WH3⁺ lies too close to its quintet to be sure of its spin.", "ωB97M-V": 8.62, "PBE0-D3(BJ)": 8.57, "r²SCAN-D4": 8.69, "B2GP-PLYP-D3(BJ)": 8.55, "CCSD(T)": 8.5}, {"member": "WH2Cl", "ωB97M-V": 8.43, "PBE0-D3(BJ)": 8.44, "r²SCAN-D4": 8.41, "B2GP-PLYP-D3(BJ)": 8.36, "CCSD(T)": 8.43}, {"member": "WHCl2", "ωB97M-V": 8.17, "PBE0-D3(BJ)": 8.13, "r²SCAN-D4": 8.0, "B2GP-PLYP-D3(BJ)": 8.03, "CCSD(T)": 8.11}, {"member": "WCl3", "note": "The singlet of WCl3⁺ lies too close to its triplet to be sure of its spin.", "ωB97M-V": 8.31, "PBE0-D3(BJ)": 8.22, "r²SCAN-D4": 8.07, "B2GP-PLYP-D3(BJ)": 8.13, "CCSD(T)": 8.25}], "agreement": {"margin": 0.05, "all methods": {"on_each_member's_sign": {"agree": 4, "disagree": 0}, "on_each_pair's_order": {"agree": 6, "disagree": 0}}, "PBE0-D3(BJ) against ωB97M-V": {"on_each_member's_sign": {"agree": 4, "disagree": 0}, "on_each_pair's_order": {"agree": 6, "disagree": 0}, "mean_difference": -0.0425, "mean_absolute_difference_as_percent_of_the_mean_size": 0.6, "mean_absolute_difference_in_changes_between_members_as_percent_of_their_mean_size": 21.1}, "r²SCAN-D4 against ωB97M-V": {"on_each_member's_sign": {"agree": 4, "disagree": 0}, "on_each_pair's_order": {"agree": 6, "disagree": 0}, "mean_difference": -0.09, "mean_absolute_difference_as_percent_of_the_mean_size": 1.5, "mean_absolute_difference_in_changes_between_members_as_percent_of_their_mean_size": 73.5}, "B2GP-PLYP-D3(BJ) against ωB97M-V": {"on_each_member's_sign": {"agree": 4, "disagree": 0}, "on_each_pair's_order": {"agree": 6, "disagree": 0}, "mean_difference": -0.115, "mean_absolute_difference_as_percent_of_the_mean_size": 1.4, "mean_absolute_difference_in_changes_between_members_as_percent_of_their_mean_size": 27.2}, "CCSD(T) against ωB97M-V": {"on_each_member's_sign": {"agree": 4, "disagree": 0}, "on_each_pair's_order": {"agree": 6, "disagree": 0}, "mean_difference": -0.06, "mean_absolute_difference_as_percent_of_the_mean_size": 0.7, "mean_absolute_difference_in_changes_between_members_as_percent_of_their_mean_size": 24.5}}}, {"quantity": "the adiabatic electron affinity, in eV", "methods_and_checks": ["Single points in PySCF, in a triple-zeta basis with diffuse functions (quadruple zeta for CCSD(T)), on ωB97X-D3(BJ) structures, with a shared spin–orbit shift and, unless the value is vertical, zero-point energy. A member may never have been made. Each ion has the lowest form that any start reached. Other isomers weren't searched for, and may lie lower. The check that follows covers only the members that are marked as within it. On 36 measured adiabatic electron affinities of transition metals' compounds (mostly oxides and carbonyls, with only two halides), ωB97M-V is off by a mean of 0.20 eV (9.8%), which passes the limit of 12% that was set beforehand, as do its trends."], "members": [{"member": "WH3", "ωB97M-V": 0.87, "PBE0-D3(BJ)": 0.89, "r²SCAN-D4": 0.84, "B2GP-PLYP-D3(BJ)": 0.8, "CCSD(T)": 0.94}, {"member": "WH2Cl", "ωB97M-V": 1.52, "PBE0-D3(BJ)": 1.54, "r²SCAN-D4": 1.5, "B2GP-PLYP-D3(BJ)": 1.47, "CCSD(T)": 1.61}, {"member": "WHCl2", "ωB97M-V": 1.79, "PBE0-D3(BJ)": 1.77, "r²SCAN-D4": 1.75, "B2GP-PLYP-D3(BJ)": 1.71, "CCSD(T)": 1.81}, {"member": "WCl3", "ωB97M-V": 1.84, "PBE0-D3(BJ)": 1.79, "r²SCAN-D4": 1.73, "B2GP-PLYP-D3(BJ)": 1.74, "CCSD(T)": 1.85}], "agreement": {"margin": 0.05, "all methods": {"on_each_member's_sign": {"agree": 4, "disagree": 0}, "on_each_pair's_order": {"agree": 5, "disagree": 0, "too_close_to_tell": 1}}, "PBE0-D3(BJ) against ωB97M-V": {"on_each_member's_sign": {"agree": 4, "disagree": 0}, "on_each_pair's_order": {"agree": 5, "disagree": 0, "too_close_to_tell": 1}, "mean_difference": -0.0075, "mean_absolute_difference_as_percent_of_the_mean_size": 1.8, "mean_absolute_difference_in_changes_between_members_as_percent_of_their_mean_size": 7.9}, "r²SCAN-D4 against ωB97M-V": {"on_each_member's_sign": {"agree": 4, "disagree": 0}, "on_each_pair's_order": {"agree": 5, "disagree": 0, "too_close_to_tell": 1}, "mean_difference": -0.05, "mean_absolute_difference_as_percent_of_the_mean_size": 3.3, "mean_absolute_difference_in_changes_between_members_as_percent_of_their_mean_size": 8.8}, "B2GP-PLYP-D3(BJ) against ωB97M-V": {"on_each_member's_sign": {"agree": 4, "disagree": 0}, "on_each_pair's_order": {"agree": 5, "disagree": 0, "too_close_to_tell": 1}, "mean_difference": -0.075, "mean_absolute_difference_as_percent_of_the_mean_size": 5.0, "mean_absolute_difference_in_changes_between_members_as_percent_of_their_mean_size": 5.0}, "CCSD(T) against ωB97M-V": {"on_each_member's_sign": {"agree": 4, "disagree": 0}, "on_each_pair's_order": {"agree": 5, "disagree": 0, "too_close_to_tell": 1}, "mean_difference": 0.0475, "mean_absolute_difference_as_percent_of_the_mean_size": 3.2, "mean_absolute_difference_in_changes_between_members_as_percent_of_their_mean_size": 9.1}}}, {"quantity": "the peak of the total cross section for ionisation by electrons, in Å²", "methods_and_checks": ["The binary-encounter-Bethe (BEB) model, on PySCF's Hartree–Fock orbitals with its threshold moved to DFT's ionisation energy, or on G₀W₀'s levels from ωB97X-D3(BJ). Both have core potentials beyond Ne. On 1 measured peak cross section of a transition metal's compound, BEB on Hartree–Fock's levels is off by 0.30 Å² (2.0%), but that is too few to judge."], "members": [{"member": "WH3", "BEB on Hartree–Fock's levels": 7.04, "BEB on G₀W₀'s levels": 7.99}, {"member": "WH2Cl", "BEB on Hartree–Fock's levels": 9.16, "BEB on G₀W₀'s levels": 10.5}, {"member": "WHCl2", "BEB on Hartree–Fock's levels": 11.2, "BEB on G₀W₀'s levels": 13.0}, {"member": "WCl3", "BEB on Hartree–Fock's levels": 13.7, "BEB on G₀W₀'s levels": 15.6}], "agreement": {"BEB on G₀W₀'s levels against BEB on Hartree–Fock's levels": {"on_each_member's_sign": {"agree": 4, "disagree": 0}, "on_each_pair's_order": {"agree": 6, "disagree": 0}, "mean_difference": 1.5, "mean_absolute_difference_as_percent_of_the_mean_size": 14.6, "mean_absolute_difference_in_changes_between_members_as_percent_of_their_mean_size": 15.0}}}, {"quantity": "the mean static electronic polarisability, in Å³", "methods_and_checks": ["ωB97M-V without its VV10 term, in PySCF, with all electrons in x2c-TZVPPall and diffuse functions. The polarisability is the electronic part alone, from the dipole in small static fields. The check that follows covers only the members that are marked as within it. On 16 measured polarisabilities (of hydrides, halides, three metallocenes and OsO4), ωB97M-V is off by a mean of 0.31 Å³ (3.6%), which passes the limit of 6% that was set beforehand, as do its trends."], "members": [{"member": "WH3", "ωB97M-V": 7.65}, {"member": "WH2Cl", "ωB97M-V": 9.2}, {"member": "WHCl2", "ωB97M-V": 10.7}, {"member": "WCl3", "ωB97M-V": 12.3}]}]}